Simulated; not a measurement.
{"formula": "NaBiIn2Br6", "space_group": "P2_1/c", "property": "electric field gradients and quadrupole couplings", "method": {"name": "r²SCAN+rVV10", "program": "dft", "known_error": "In our tests on 74 crystals, 83 quadrupole couplings of various elements lay typically 10% from the measured ones, and within 25% four times in five, though small ones can be far off."}, "notes": ["The gradients are for atoms at rest. Vzz is the tensor's principal value of largest size. A coupling is the size of eQVzz/h, for the isotope's tabulated quadrupole moment Q (Stone, IAEA, INDC(NDS)-0833, 2021, and for Bi arXiv:2503.19488). A site's number counts its element's sites in the structure's order. The gradients are calculated with harder PAW data than usual, which can change the gradients at elements other than Bi by about a tenth.", "Spin–orbit coupling is left out, which can move the gradients at and beside Bi and In. In our tests it moved some heavy elements' by next to nothing, and Bi's in Bi₂Se₃ by over half.", "The remaining notes are on the crystal's structure and ground state.", "Without spin–orbit coupling, the gap in r²SCAN+rVV10 of a compound of Pb, Bi or Po can be far wider than the real one, as it is in PbTe and Bi₂Te₃.", "With spin–orbit coupling a gap in r²SCAN+rVV10 is usually too narrow, so it needn't be nearer the real one than the gap without."], "caution": "Some of these results are doubtful; see the notes after them.", "values": {"sites": {"Na": {"Vzz_1e21_V_per_m2": 0.27, "asymmetry": 0.26, "isotope": "23Na", "quadrupole_coupling_size_MHz": 0.677, "highest_NQR_line_MHz": 0.342}, "Bi": {"Vzz_1e21_V_per_m2": 3.86, "asymmetry": 0.95, "Vzz_axis": "at 14° to its shortest bond (to Br)", "isotope": "209Bi", "quadrupole_coupling_size_MHz": 39.4, "highest_NQR_line_MHz": 6.06}, "In": {"Vzz_1e21_V_per_m2": 1.48, "asymmetry": 0.93, "isotope": "115In", "quadrupole_coupling_size_MHz": 27.7, "highest_NQR_line_MHz": 4.27}, "Br1": {"Vzz_1e21_V_per_m2": 18.8, "asymmetry": 0.16, "isotope": "79Br", "quadrupole_coupling_size_MHz": 140, "highest_NQR_line_MHz": 70.3}, "Br2": {"Vzz_1e21_V_per_m2": 22.3, "asymmetry": 0.1, "isotope": "79Br", "quadrupole_coupling_size_MHz": 166, "highest_NQR_line_MHz": 83.4}, "Br3": {"Vzz_1e21_V_per_m2": 17.9, "asymmetry": 0.56, "isotope": "79Br", "quadrupole_coupling_size_MHz": 134, "highest_NQR_line_MHz": 70.3}}}, "structure": {"cell": {"a": 7.189, "b": 8.224, "c": 12.892, "beta": 122.35}, "sites": [["Na", "2a", 0, 0, 0], ["Bi", "2d", 0.5, 0, 0.5], ["In", "4e", 0.2054, 0.0974, 0.7488], ["Br", "4e", 0.1158, 0.1765, 0.4503], ["Br", "4e", 0.2835, 0.6908, 0.4452], ["Br", "4e", 0.3754, 0.0318, 0.2495]], "relaxed_in": "r²SCAN+rVV10", "starting_structure": "a calculated one from the Alexandria database"}, "ground_state": {"method": "r²SCAN+rVV10", "program": "dft", "energy_above_hull_meV_per_atom": 64, "magnetic_order": "none"}, "notes_on_the_results": {"notes": ["By Löwdin's projections, Bi's p orbital along the axis of Vzz holds 0.65 electrons, and the two across it 0.66 each on average. These counts move charge from anions to cations, so they compare only between sites with like neighbours, and to about 0.03 electron. In our tests an imbalance of under 0.2 electron followed the gradient poorly.", "Where the asymmetry is near 1, Vzz's sign and axis say little."]}, "run_times": {"this_property": ["r²SCAN+rVV10 single point with electric field gradients (20 atoms, 72 k-points, 800 eV cutoff): 74 s on 16 vCPUs (Intel Xeon).", "r²SCAN+rVV10 single point (20 atoms, 72 k-points): 41 s on 16 vCPUs (Intel Xeon).", "Together these used 31 vCPU-minutes."]}}